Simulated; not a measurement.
{"series": "Responses to fields and strains: Fluorite oxides with 1 Ca on cation sites, 1 anion vacancy and 2 uncompensated anion vacancies, in a cell of 32 formula units, stress-free", "what_changes": "the host", "about": "These values are gathered from the members' own records, and the series may have further members that aren't given here. A pair of members is compared in the methods that have both. The methods disagree on it if two put it in opposite orders, each by more than any stated margin, and it's otherwise too close to tell if one is within that margin. Signs are counted likewise. A percentage is null where the mean size is within the margin. Agreement between methods doesn't show that they're right.", "quantities": [{"quantity": "the polar phase's mean static permittivity", "methods_and_checks": ["DFT, for one domain at 0 K, from structures that the learned potential PET-MAD proposed. Each functional has its own relaxations. Against measurements, the static permittivity of stress-free cells in r²SCAN+rVV10 had errors of −31 to +145% (8 values) in HfO2 and its alloys and −11 to +27% (6 values) in ZrO2 and its alloys."], "members": [{"member": "Hf0.5Zr0.5O2", "PBEsol": 25.2, "LDA": 24.0, "HSE06": 23.5}, {"member": "HfO2", "PBEsol": 22.5, "LDA": 21.4, "HSE06": 21.0}, {"member": "ZrO2", "PBEsol": 27.3, "LDA": 26.1, "HSE06": 25.5}]}, {"quantity": "the polar phase's e33, in C/m²", "methods_and_checks": ["DFT, for one domain at 0 K, from structures that the learned potential PET-MAD proposed. Each functional has its own relaxations. Signs are for an axis along the polarisation, as counted from the fluorite structure. This quantity wasn't checked against measurements in HfO2 or ZrO2."], "members": [{"member": "Hf0.5Zr0.5O2", "PBEsol": -1.16, "LDA": -1.38, "HSE06": -0.97}, {"member": "HfO2", "PBEsol": -1.43, "LDA": -1.6, "HSE06": -1.31}, {"member": "ZrO2", "PBEsol": -1.78, "LDA": -2.16, "HSE06": -1.38}], "agreement": {"margin": 0.015, "all methods": {"on_each_member's_sign": {"agree": 3, "disagree": 0}, "on_each_pair's_order": {"agree": 3, "disagree": 0}}}}, {"quantity": "the polar phase's d33 with its plane clamped, in pm/V", "methods_and_checks": ["DFT, for one domain at 0 K, from structures that the learned potential PET-MAD proposed. Each functional has its own relaxations. Signs are for an axis along the polarisation, as counted from the fluorite structure. This quantity wasn't checked against measurements in HfO2 or ZrO2."], "members": [{"member": "Hf0.5Zr0.5O2", "PBEsol": -3.28, "LDA": -3.73, "HSE06": -2.52}, {"member": "HfO2", "PBEsol": -3.95, "LDA": -4.29, "HSE06": -3.36}, {"member": "ZrO2", "PBEsol": -5.24, "LDA": -6.24, "HSE06": -3.65}], "agreement": {"margin": 0.05, "all methods": {"on_each_member's_sign": {"agree": 3, "disagree": 0}, "on_each_pair's_order": {"agree": 3, "disagree": 0}}}}, {"quantity": "the tetragonal phase's mean static permittivity", "methods_and_checks": ["DFT, for one domain at 0 K, from structures that the learned potential PET-MAD proposed. Each functional has its own relaxations. Against measurements, the static permittivity of stress-free cells in r²SCAN+rVV10 had errors of −31 to +145% (8 values) in HfO2 and its alloys and −11 to +27% (6 values) in ZrO2 and its alloys."], "members": [{"member": "Hf0.5Zr0.5O2", "note": "In r²SCAN, PBEsol and HSE06 the tetragonal cell has distorted with the cell's own period, and only 46 to 67% of the Hf and Zr that could have eight bonds keep them. That can halve its permittivity. The other methods are in a less distorted form. The tetragonal phase's atoms moved further after its cell was relaxed, which leaves a stress of 0.9 GPa in r²SCAN and 0.8 GPa in PBEsol.", "PBEsol": 58.9, "LDA": 48.4, "HSE06": 33.5}, {"member": "HfO2", "note": "In every method the tetragonal cell has distorted with the cell's own period, and only 52 to 62% of the Hf and Zr that could have eight bonds keep them. That can halve its permittivity.", "PBEsol": 37.6, "LDA": 33.2, "HSE06": 33.0}, {"member": "ZrO2", "PBEsol": 49.8, "LDA": 39.4, "HSE06": 51.6}], "agreement": {"margin": 0.4, "all methods": {"on_each_member's_sign": {"agree": 3, "disagree": 0}, "on_each_pair's_order": {"agree": 2, "disagree": 1}}}}, {"quantity": "the monoclinic phase's mean static permittivity"}]}